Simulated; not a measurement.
{"formula": "CaPt3O6", "space_group": "Cmmm", "property": "point defect", "of": {"defect": "interstitial H"}, "method": {"name": "r²SCAN supercell at one k-point, searched from several starting structures in PBEsol, corrected for its size, and set against HSE06's band edges", "program": "VASP 6.6.1, with our DFT code for the band edges and the permittivity, and pydefect 0.10.1 for the correction", "known_error": "Hydrogen's levels were 0.07 eV from measured ones on average in eight semiconductors; formation energies were 0.5 eV off for Schottky and Frenkel pairs, nearly all in halides, and a like calculation of neutral oxygen vacancies was 0.8 eV off."}, "notes": ["H₂ and O₂ are taken as no richer than at 1000 K and 1 bar, and all else is at 0 K. Steam and hydrogen's other gaseous compounds are counted only as solids at 0 K, so in a crystal that hydrogen reduces easily the true formation energy is higher.", "Only its likeliest places were calculated, so a lower one may have been missed. Only the nearest neighbours are listed, so longer bonds may be left out."], "caution": "Some of these results are doubtful; see the notes after them.", "values": {"host_band_gap_eV": 1.11, "stable_charges": [1, 0], "further_charges_may_be_stable": true, "transition_levels": [{"charges": "+1/0", "above_valence_band_eV": null, "below_conduction_band_eV": null}], "formation_energy_with_fermi_level_at_valence_band_top_eV": {"+1": 0.39, "0": null}, "formation_energy_with_fermi_level_in_mid_gap_eV": 0.94, "growth_for_these_energies": {"favours_the_defect": "most", "chemical_potentials_from_elements_at_0_K_eV": {"H": -1.05}, "in_equilibrium_with": ["O₂ gas at 1000 K and 1 bar", "elemental Pt", "solid Ca₂Pt(OH)₈ (structure by analogy)"]}}, "structure": {"cell": {"a": 7.228, "b": 10.181, "c": 3.228}, "sites": [["Ca", "2a", 0, 0, 0], ["Pt", "2b", 0.5, 0, 0], ["Pt", "4f", 0.25, 0.25, 0.5], ["O", "4j", 0, 0.1625, 0.5], ["O", "8p", 0.2059, 0.3699, 0]], "relaxed_in": "r²SCAN", "starting_structure": "a calculated one, made by putting other elements into a structure from the Materials Project or the Crystallography Open Database and relaxing it with the learned potential PET-OMat"}, "ground_state": {"method": "r²SCAN", "program": "our DFT code", "energy_above_hull_meV_per_atom": 0, "magnetic_order": "none"}, "notes_on_the_results": {"notes": ["Charges from +1 to −1 were calculated, in a supercell of 80 atoms whose images lie 9.7 Å apart. There, at one mean-value k-point, away from Γ, VASP relaxed twelve defect structures with PBEsol, and then, with r²SCAN, the best at each charge that the defect held. A relaxation stops, often at its first step in the second functional, once it is predicted to gain under 4 meV more in the first or 8 meV in the second, and that gain is counted. One that runs out of steps may have up to 50 meV left. The size correction (after Kumagai and Oba) uses a static permittivity of 11.8 to 18.0 by axis, from our DFT code's perturbation theory with r²SCAN. That functional gives this crystal a direct gap of only 0.31 eV, so the permittivity is a rough one, from a coarse k-mesh that avoids the points of high symmetry.", "Aligned by the mean electrostatic potential, HSE06's valence-band top lies 0.46 eV below r²SCAN's, and its conduction-band bottom 0.39 eV above r²SCAN's, whose gap is 0.26 eV with the supercell's settings. These values leave out spin–orbit coupling, which narrows the ground state's gap by 0.04 eV. Unless it is said below, a deep level stays put while those edges move, so its depth changes by that edge's shift.", "The level (+1/0) isn't settled: at a charge of 0, no state was found that holds its electron, but with a calculated band mass of 2.9 free-electron masses that would be bound too tightly for a hydrogen-like model. It isn't known whether the defect can turn negative.", "At a charge of +1, it has 2 Pt at 1.70 Å.", "From H₂ gas at 1000 K and 1 bar, whatever else that would form, H⁺ costs 0.05 eV with the Fermi level at the valence-band top.", "These further numbers aren't settled. With a calculated band mass of 2.9 free-electron masses, a hydrogen-like model would bind the electron at a charge of 0 by roughly 0.2 eV, though it doesn't hold for so tight an orbit.", "These numbers aren't settled, and are only for information. With the Fermi level at the valence-band top, the formation energy came out at 1.32 eV or less at a charge of 0. A bound isn't a run's energy, but that of the next charge with a weakly bound carrier added.", "The remaining notes are on the crystal's structure and ground state.", "In r²SCAN, a gap as narrow as this crystal's is often half the real one, or less."]}, "run_times": {"this_property": ["Our DFT code, r²SCAN single point (10 atoms, 105 k-points): 3 s on 4 vCPUs (Intel Xeon 6975P-C).", "Our DFT code, HSE06 single point with band energies (10 atoms, 150 k-points, bands at 4 k-points): 66 s on 16 vCPUs (AMD EPYC).", "Our DFT code, r²SCAN single point with band energies (10 atoms, 150 k-points, bands at 4 k-points): 8 s on 4 vCPUs (AMD EPYC).", "Our DFT code, r²SCAN DFPT permittivity and Born charges with their ground state (10 atoms, 105 k-points): 1.8 min on 16 vCPUs (AMD EPYC).", "Our DFT code, r²SCAN DFPT Γ-point phonons with their ground state (10 atoms, 105 k-points): 8.4 min on 16 vCPUs (AMD EPYC).", "pydefect, finite-size charge corrections, 12 runs: 2 to 3 s each on 4 vCPUs (AMD EPYC), summing to 29 s.", "Its runs, timed or not, include those on the perfect crystal, and any on an element, but not those behind its hull of competing phases."]}}